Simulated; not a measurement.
{"formula": "Sc3PdAu2", "space_group": "P4/mmm", "property": "plasma frequency and Fermi velocity", "method": {"name": "r²SCAN", "program": "The DFT code and BoltzTraP2 26.3.1", "known_error": "In our tests on 28 metals, its plasma frequencies missed the measured ones by 13% in the median and were mostly too high, most of all in the magnets Fe and FeSn, at 1.7 and 2.6 times the measured."}, "notes": ["BoltzTraP2 interpolated the bands from 1050 irreducible k-points. The sums over the Fermi surface are at 300 K, without spin–orbit coupling. The plasma frequency is Drude's, unscreened. All electrons are taken to have one mean free path λ, which isn't calculated. Correlations that make electrons heavier are left out."], "values": {"plasma_frequency_eV": 5.33, "rms_fermi_velocity_1e5_m_per_s": 5.85, "resistivity_times_mean_free_path_1e-16_ohm_m2": 10.6, "lowest_plasma_frequency_eV": 4.39, "highest_plasma_frequency_eV": 5.74, "resistivity_times_mean_free_path_along_best_axis_1e-16_ohm_m2": 9.32, "resistivity_times_mean_free_path_along_worst_axis_1e-16_ohm_m2": 14.5}, "structure": {"cell": {"a": 3.36, "c": 10.033}, "sites": [["Sc", "1a", 0, 0, 0], ["Sc", "2g", 0, 0, 0.3398], ["Pd", "1d", 0.5, 0.5, 0.5], ["Au", "2h", 0.5, 0.5, 0.1722]], "relaxed_in": "r²SCAN", "starting_structure": "a calculated one from the Alexandria database"}, "ground_state": {"method": "r²SCAN", "program": "dft", "energy_above_hull_meV_per_atom": 6, "magnetic_order": "none"}, "notes_on_the_results": {"notes": ["The plasma frequency is 5.74 eV in the ab plane and 4.39 along c, with a root mean square of 5.33. On their own k-mesh, these sums have 0.60 states per eV and atom at the Fermi level.", "The resistivity times λ is 9.32 × 10⁻¹⁶ Ω m² in the ab plane and 14.5 along c, with a harmonic mean of 10.6."]}, "run_times": {"this_property": ["r²SCAN single point with band energies, 2 runs (6 atoms, 384 k-points): 14 s (bands at 72 k-points) and 17 s (bands at 180 k-points) on 4 vCPUs (AMD EPYC).", "r²SCAN single point with band energies, 5 runs (6 atoms, 384 k-points): from 8 s (bands at 320 k-points) to 23 s (bands at 1,050 k-points) on 16 vCPUs, summing to 62 s.", "BoltzTraP2, band interpolation and Boltzmann transport, 4 runs (6 atoms, 6 bands): from 13 s (429 irreducible k-points) to 25 s (1,050 irreducible k-points) on 4 vCPUs (AMD EPYC), summing to 69 s.", "Together these used 23 vCPU-minutes."]}}